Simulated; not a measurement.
{"formula": "ThIrBC", "space_group": "P4/nmm", "property": "Mössbauer parameters", "of": {"nucleus": "193Ir"}, "method": {"name": "r²SCAN", "program": "dft", "known_error": "These runs use's own PAW data, which differ from the ground state's."}, "notes": ["Spin–orbit coupling is left out, which can move the gradients at and beside Th and Ir. In our tests it moved some heavy elements' by next to nothing, and Bi's in Bi₂Se₃ by over half."], "structure": {"origin_choice": 2, "cell": {"a": 3.869, "c": 7.696}, "sites": [["Th", "2c", 0.25, 0.25, 0.3283], ["Ir", "2a", 0.75, 0.25, 0], ["B", "2c", 0.25, 0.25, 0.8564], ["C", "2c", 0.25, 0.25, 0.65]], "relaxed_in": "r²SCAN", "starting_structure": "a calculated one from the Open Quantum Materials Database"}, "values": {"sites": {"Ir": {"isomer_shift_mm_per_s": 0.65, "quadrupole_splitting_mm_per_s": 7.41, "Vzz_1e21_V_per_m2": 48.0, "asymmetry": 0, "Vzz_axis": "along c"}}}, "ground_state": {"method": "r²SCAN", "program": "dft", "energy_above_hull_meV_per_atom": 0, "magnetic_order": "none"}, "notes_on_the_results": {"notes": ["The parameters are for atoms at rest. Velocities are for the γ ray of 73 keV. The splitting has the sign of eQVzz, for the ground level's tabulated quadrupole moment Q of +751 mb (Stone, IAEA, INDC(NDS)-0833, 2021).", "By Löwdin's projections in the DFT code, Ir's d orbitals hold 7.88 electrons, and dxy + dx²−y² − (dxz + dyz)/2 − dz² is −0.22, with z along the axis of Vzz. These counts move charge from anions to cations, so they compare only between sites with like neighbours, and to about 0.03 electron. A positive imbalance makes Vzz more positive, but uneven p orbitals, which aren't counted, often outweigh it.", "The isomer shift is against Ir metal, from the density at the nucleus by a straight line that is fitted to the measured shifts of 7 sites. So few sites make the known error itself unsure, and five of them are complex ions, which we calculated in salts of our own choice."]}, "run_times": {"this_property": ["r²SCAN single point with electric field gradients (8 atoms, 3,388 k-points): 34 s on 4 vCPUs (Intel Xeon).", "r²SCAN single point with electric field gradients on a coarser k-mesh as a check (8 atoms, 1,620 k-points): 23 s on 4 vCPUs (Intel Xeon).", "r²SCAN single point (8 atoms, 810 k-points): 21 s on 4 vCPUs (Intel Xeon).", "Together these used 5.2 vCPU-minutes."]}}